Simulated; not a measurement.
{"formula": "Ba3AuGa", "space_group": "Fmmm", "property": "plasma frequency and Fermi velocity", "method": {"name": "r²SCAN", "program": "The DFT code and BoltzTraP2 26.3.1", "known_error": "In our tests on 28 metals, its plasma frequencies missed the measured ones by 13% in the median and were mostly too high, most of all in the magnets Fe and FeSn, at 1.7 and 2.6 times the measured."}, "notes": ["BoltzTraP2 interpolated the bands from 13656 irreducible k-points. The sums over the Fermi surface are at 300 K, without spin–orbit coupling. The plasma frequency is Drude's, unscreened. All electrons are taken to have one mean free path λ, which isn't calculated. Correlations that make electrons heavier are left out."], "structure": {"cell": {"a": 7.553, "b": 10.201, "c": 18.8}, "sites": [["Ba", "8i", 0, 0, 0.2038], ["Ba", "16m", 0, 0.1964, 0.4065], ["Au", "8f", 0.25, 0.25, 0.25], ["Ga", "8g", 0.1691, 0, 0]], "relaxed_in": "r²SCAN", "starting_structure": "a calculated one from the Alexandria database"}, "values": {"plasma_frequency_eV": 2.63, "rms_fermi_velocity_1e5_m_per_s": 3.37, "resistivity_times_mean_free_path_1e-16_ohm_m2": 25.8, "lowest_plasma_frequency_eV": 1.71, "highest_plasma_frequency_eV": 3.39, "resistivity_times_mean_free_path_along_best_axis_1e-16_ohm_m2": 15.9, "resistivity_times_mean_free_path_along_worst_axis_1e-16_ohm_m2": 54.4}, "ground_state": {"method": "r²SCAN", "program": "dft", "energy_above_hull_meV_per_atom": 41, "magnetic_order": "none"}, "notes_on_the_results": {"notes": ["The plasma frequency is 3.39 eV along a, 2.51 along b and 1.71 along c, with a root mean square of 2.63. On their own k-mesh, these sums have 0.84 states per eV and atom at the Fermi level.", "The resistivity times λ is 15.9 × 10⁻¹⁶ Ω m² along a, 28.4 along b and 54.4 along c, with a harmonic mean of 25.8."]}, "run_times": {"this_property": ["r²SCAN single point with band energies, 23 runs (10 atoms, 135 k-points): from 11 s (bands at 51 k-points) to 95 s (bands at 1,620 k-points) on 16 vCPUs (AMD EPYC), summing to 21 min.", "BoltzTraP2, band interpolation and Boltzmann transport, 5 runs (10 atoms, 6 bands): from 3 s (51 irreducible k-points) to 19 s (1,840 irreducible k-points) on 4 vCPUs (AMD EPYC), summing to 33 s.", "BoltzTraP2, band interpolation and Boltzmann transport, 2 runs (10 atoms, 6 bands): 71 s (4,860 irreducible k-points) and 12 min (13,656 irreducible k-points) on 32 vCPUs.", "Together these used 13 vCPU-hours."]}}